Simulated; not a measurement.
{"guest": "Hf", "face": "tetragonal WSi₂(112)", "about": "Hf in place of Si, from the face inwards. That bears on whether it gathers at the face of a growing film of WSi2, or is buried in it. The face was cut from the crystal with a = 3.23, c = 7.86 Å, with Si outermost. Its outer atoms shift off their symmetric places, in patterns that lie within 0.02 eV a cell of one another.", "method": "Plane-wave PAW DFT in VASP 6.6.1, with its usual datasets at 450 eV. rev-vdW-DF2 made the structures, from the proposals of the learned potential PET-MAD. RPBE, BEEF-vdW and r²SCAN+rVV10 are single points on those, with all lengths scaled to each one's own lattice. The face is an ideal one, in a small cell with no other defect, and energies are electronic unless they say otherwise. The slab is W20Si48, 10.4 Å thick with its lowest 20 atoms held, in a cell of 0.83 nm² by 24 Å. Its k-mesh is 3×2 shifted for structures and 4×4 shifted for energies, which are extrapolated from a Gaussian smearing of 0.2 eV, and have a dipole correction. The slab's runs have no spin, and each state was tested for a magnet from one start in rev-vdW-DF2. Against rev-vdW-DF2's, lengths are +0.5% in RPBE, +0.0% in BEEF-vdW, -0.6% in r²SCAN+rVV10. The guest is counted from solid Hf, and the atom that it replaces from solid Si, which needn't be in equilibrium with this compound.", "search": "One Si atom was replaced in each of 4 of its planes. At each site, PET-MAD relaxed 32 starts up to 1.5 Å off the site, and DFT the lowest one or two that stayed within 2.4 Å of it and left the other atoms on theirs. Any structure in which whole planes of the film had slid was set aside, even if lower, since these values are for the unfaulted film. The guest may be lower between the atoms, on top of the face, or where a neighbour has filled the site, none of which is sought here, and nor is any barrier.", "known_errors": ["Our check against measurements, mostly quoted ones, had only lone atoms in pure metals, with no halogen and only two on a lattice site. It added the interstitials' zero-point energies. For the deepest H's energy against the enthalpy of solution in the bulk, in 14 cases (H), rev-vdW-DF2 was off by a mean 0.11 eV (24% of their mean size), and by 21% in the changes between them, which met our mark. The first figure is 42% in RPBE, 52% in BEEF-vdW and 23% in r²SCAN+rVV10. For the face's state against the deepest, beside the enthalpy of segregation, in 15 cases (C, S, Si and H), rev-vdW-DF2 was off by a mean 0.29 eV (23% of their mean size), and by 56% in the changes between them, which missed our mark. The first figure is 25% in RPBE, 25% in BEEF-vdW and 30% in r²SCAN+rVV10. Those on a lattice site were off by 0.70 eV (50%) and 0.75 eV (79%), against measurements that we had marked beforehand as weak.", "In random samples, the differences between a case's states and tops moved by a mean 0.01 eV (1% of their mean size) and at most 0.10 eV, in 174 cases, with two more k-points each way in rev-vdW-DF2. Lone atoms' formation energies then moved by a mean 0.01 eV (1% of their mean size) and at most 0.14 eV, in 171 cases. The Bader charges' grid wasn't tested.", "Our DFT code, a second code with its own datasets, differed on the energies between states and tops by a mean 0.02 eV (1% of their mean size) and at most 0.14 eV, in 122 cases, and in r²SCAN+rVV10 by a mean 0.02 eV (1% of their mean size) and at most 0.15 eV, in 122 cases. It didn't repeat the formation energies.", "On lattice sites, a larger slab moved those differences in rev-vdW-DF2 by a mean 0.11 eV (13% of their mean size) and at most 0.53 eV, in 18 cases, and the formation energies by a mean 0.09 eV (5% of their mean size) and at most 0.59 eV, in 20 cases.", "Between the atoms, a larger slab moved those differences in rev-vdW-DF2 by a mean 0.08 eV (4% of their mean size) and at most 0.37 eV, in 9 cases, and the formation energies by a mean 0.05 eV (4% of their mean size) and at most 0.20 eV, in 9 cases.", "With three times the starts, on the same potential, 1 of 119 states and 1 of 15 tops were new or over 0.05 eV lower."], "sites": [{"site_under_the_outermost_atoms_Å": 0.0, "the_guest_lies": "in the site", "formation_energy_eV": {"rev-vdW-DF2": -0.08, "RPBE": -0.09, "BEEF-vdW": -0.1, "r²SCAN+rVV10": -0.16, "range": "0.08 eV, 74% of their mean size", "signs": "agree"}, "energy_over_that_at_4.4_Å_eV": {"rev-vdW-DF2": -1.25, "RPBE": -1.37, "BEEF-vdW": -1.41, "r²SCAN+rVV10": -1.44, "range": "0.19 eV, 14% of their mean size", "signs": "agree"}, "in_rev-vdW-DF2": {"move_off_the_site_Å": 0.25, "height_over_the_clean_face's_outermost_atoms_Å": 0.24, "nearest_neighbours_Å": {"W": [2.68, 2.82], "Si": [2.72, 2.73, 2.75, 3.04, 3.06]}, "bader_charge_e": 1.15, "largest_move_of_a_film_atom_Å": 0.19, "it_and_its_neighbours_Å": "Hf 0.00 0.00 0.24; W 0.02 -2.22 -1.26; Si -2.26 1.34 -0.45; Si 2.28 1.34 -0.45; Si 0.01 0.12 -2.50; W 0.02 2.39 -1.25; Si -2.25 -0.95 -1.57; Si 2.28 -0.95 -1.57"}}, {"site_under_the_outermost_atoms_Å": 0.5, "the_guest_lies": "in the site", "formation_energy_eV": {"rev-vdW-DF2": 0.09, "RPBE": 0.09, "BEEF-vdW": 0.06, "r²SCAN+rVV10": -0.05, "range": "0.14 eV, of values near zero", "signs": "differ"}, "energy_over_that_at_4.4_Å_eV": {"rev-vdW-DF2": -1.08, "RPBE": -1.19, "BEEF-vdW": -1.25, "r²SCAN+rVV10": -1.33, "range": "0.25 eV, 21% of their mean size", "signs": "agree"}, "in_rev-vdW-DF2": {"move_off_the_site_Å": 0.41, "height_over_the_clean_face's_outermost_atoms_Å": -0.38, "nearest_neighbours_Å": {"Si": [2.57, 2.74, 2.74, 2.85], "W": [2.8, 2.88, 2.89]}, "bader_charge_e": 1.24, "largest_move_of_a_film_atom_Å": 0.37, "it_and_its_neighbours_Å": "Hf 0.00 0.00 -0.38; Si 0.00 -2.05 -1.93; Si -2.57 -0.80 0.14; Si 2.57 -0.79 0.14; W 0.00 0.37 -3.15; Si 0.00 2.63 -1.47; W -2.32 1.51 -1.20; W 2.32 1.51 -1.20"}}, {"site_under_the_outermost_atoms_Å": 2.5, "the_guest_lies": "in the site", "formation_energy_eV": {"rev-vdW-DF2": 0.94, "RPBE": 1.06, "BEEF-vdW": 1.06, "r²SCAN+rVV10": 1.0, "range": "0.12 eV, 12% of their mean size", "signs": "agree"}, "energy_over_that_at_4.4_Å_eV": {"rev-vdW-DF2": -0.23, "RPBE": -0.22, "BEEF-vdW": -0.25, "r²SCAN+rVV10": -0.28, "range": "0.06 eV, 24% of their mean size", "signs": "agree"}, "in_rev-vdW-DF2": {"move_off_the_site_Å": 0.15, "height_over_the_clean_face's_outermost_atoms_Å": -2.43, "nearest_neighbours_Å": {"Si": [2.65, 2.69, 2.73, 2.74, 2.77, 3.1, 3.11, 3.17], "W": [2.7, 2.72, 2.75, 2.75, 2.8]}, "bader_charge_e": 1.22, "largest_move_of_a_film_atom_Å": 0.57, "it_and_its_neighbours_Å": "Hf 0.00 0.00 -2.43; Si -0.06 -2.27 -3.79; Si 2.25 -1.09 -1.43; W -0.06 -2.33 -1.07; W -0.06 2.41 -1.16; Si -0.05 2.38 -3.76; Si -2.36 -1.03 -1.50; W 2.29 1.32 -3.17; W -0.05 0.13 -5.18; Si -0.51 -0.05 0.30; W -2.37 1.29 -3.15; Si 2.21 -0.98 -4.37; Si 2.11 1.25 -0.52; Si -2.30 -0.99 -4.37"}}, {"site_under_the_outermost_atoms_Å": 4.4, "the_guest_lies": "in the site", "formation_energy_eV": {"rev-vdW-DF2": 1.17, "RPBE": 1.28, "BEEF-vdW": 1.31, "r²SCAN+rVV10": 1.28, "range": "0.14 eV, 11% of their mean size", "signs": "agree"}, "in_rev-vdW-DF2": {"move_off_the_site_Å": 0.44, "height_over_the_clean_face's_outermost_atoms_Å": -3.97, "nearest_neighbours_Å": {"W": [2.6, 2.65, 2.82, 2.82, 3.1], "Si": [2.67, 2.67, 2.81, 2.83, 2.88, 2.89, 2.89]}, "bader_charge_e": 1.21, "largest_move_of_a_film_atom_Å": 0.47, "it_and_its_neighbours_Å": "Hf 0.00 0.00 -3.97; W 0.00 2.43 -3.04; W 0.00 -2.51 -3.11; Si -2.35 -1.25 -3.78; Si 2.35 -1.25 -3.78; Si 0.00 2.19 -5.73; W -2.32 1.12 -5.12; W 2.32 1.12 -5.11; Si 0.01 0.03 -1.14; Si -2.24 1.09 -2.51; Si 2.24 1.08 -2.50; Si 0.00 -2.30 -5.73; W 0.00 -0.04 -7.06"}}], "run_times": ["rev-vdW-DF2 single points on a crystal at several volumes in VASP, 3 runs (2 to 3 atoms): 280 to 395 s each on 16 vCPUs (AMD EPYC, Intel Xeon).", "RPBE single points on a crystal at several volumes in VASP, 3 runs (2 to 3 atoms): 23 to 76 s each on 16 vCPUs (AMD EPYC, Intel Xeon).", "BEEF-vdW single points on a crystal at several volumes in VASP, 3 runs (2 to 3 atoms): 395 to 552 s each on 16 vCPUs (AMD EPYC).", "r²SCAN+rVV10 single points on a crystal at several volumes in VASP, 3 runs (2 to 3 atoms): 250 to 367 s each on 16 vCPUs (AMD EPYC, Intel Xeon).", "a search with the learned potential PET-MAD, 5 runs (68 atoms): 73 to 108 s each on 16 vCPUs (AMD EPYC).", "rev-vdW-DF2 relaxation of a slab in VASP, with the learned potential PET-MAD choosing the steps, 8 runs (68 atoms): 464 to 1,631 s each on 16 vCPUs (AMD EPYC, Intel Xeon).", "rev-vdW-DF2 single point on a slab in VASP, with Bader's charges by critic2, 7 runs (68 atoms): 426 to 863 s each on 16 vCPUs (AMD EPYC, Intel Xeon).", "RPBE, BEEF-vdW and r²SCAN+rVV10 single points on a slab in VASP, 5 runs (68 atoms): 1,742 to 3,802 s each on 16 vCPUs (AMD EPYC, Intel Xeon).", "rev-vdW-DF2 test for spin in VASP, 5 runs (68 atoms): 951 to 1,169 s each on 16 vCPUs (AMD EPYC, Intel Xeon)."]}